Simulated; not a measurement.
{"formula": "Zr2V3Fe", "space_group": "R-3m", "property": "optical response and colour of a metal", "method": {"name": "r²SCAN", "program": "dft", "known_error": "In our tests on 21 metals, its reflectance near 633 nm missed the measured one by 4 percentage points in the median, but by 19 to 28 in copper, TiN and AuAl₂, and in an earlier test by 38 in VN."}, "notes": ["The spectrum is that of independent particles, without local fields or spin–orbit coupling. The free electrons' damping isn't calculated, but taken as 0.1 eV. The transitions between bands are smeared by 0.1 eV, and their lifetimes, which would smooth peaks and dips, are left out.", "A reflectance is a flat surface's at normal incidence, and the colour is that of its mirror reflection in daylight. They and ε are means over polarisations. The film is free-standing and has that mean ε, and the sunlight is AM1.5G. The sphere is far smaller than the wavelength, and a value for a range is a mean over photon energy. The dip is the lowest clear local minimum from 390 to 750 nm, and its place is only rough.", "These are the figures of the magnetic order that is given, and can change much with that order. The plasma energy and colour can be far off if the moments are false.", "The lowest plasmon is taken as the first energy at which ε₁ rises through zero with an ε₂ under 2, or under 5 if that zero is sharp. The strongest peak of energy loss can lie far higher. Over 8 eV ε₁ often grazes zero, so the plasmon can be many eV wide, and another zero could have counted. Its energy hasn't been tested against measurement.", "The remaining notes are on the crystal's structure and ground state.", "r²SCAN puts the magnetic metals Cr, Fe and Co too low in energy beside many of their compounds, so one that has been made can seem unstable, most of all where that element is among its competing phases.", "r²SCAN can give a metal moments that are too large, or that the real one lacks, and can choose the wrong order."], "values": {"unscreened_plasma_energy_of_free_electrons_eV": 3.51, "least_unscreened_plasma_energy_over_polarisations_eV": 3.41, "polarisation_of_plasmon_and_onset": "none, as they are those of the mean ε", "lowest_plasmon_eV": 9.55, "interband_onset_eV": null, "reflectance_percent": {"450 nm": 57, "550 nm": 61, "633 nm": 64, "650 nm": 64}, "permittivity_at_633_nm": {"ε1": -5.9, "ε2": 32}, "dip_in_reflectance": {"wavelength_nm": 400, "reflectance_percent": 54}, "interband_ε2": {"0.5 eV": 64, "0.75 eV": 53, "1 eV": 45, "1.25 eV": 45, "1.5 eV": 43, "2 eV": 30, "3 eV": 17, "5 eV": 9.6}, "plasmonic_quality_−ε1/ε2_at_633_nm": 0.18, "colour_CIELAB": {"L*": 83, "a*": 0, "b*": 4, "C*": 4}, "sunlight_absorbed_by_an_opaque_piece_percent": 37, "daylight_through_a_10_nm_film_percent": 16, "width_of_hyperbolic_range_eV": 0.0, "absorption_of_a_small_sphere_in_water_um2_per_um3": {"400 to 700 nm": 12, "700 to 1350 nm": 3.2}, "mean_interband_ε2_from_800_to_2500_nm": 49}, "structure": {"cell": {"a": 5.263, "c": 12.099}, "sites": [["Zr", "6c", 0, 0, 0.3741], ["V", "9d", 0.5, 0, 0.5], ["Fe", "3a", 0, 0, 0]], "relaxed_in": "r²SCAN", "starting_structure": "a calculated one from the Materials Project"}, "ground_state": {"method": "r²SCAN", "program": "dft", "energy_above_hull_meV_per_atom": 3, "magnetic_order": "ferrimagnetic"}, "notes_on_the_results": {"notes": ["The free electrons' plasma energy is 3.51 eV (3.4 across c and 3.7 along c). The mean ε₁ first rises through zero at 0.62 eV, but with an ε₂ of 62 that is too damped to count as a plasmon. The lowest zero that is sharp, or has little loss, is the plasmon at 9.55 eV.", "The mean ε₂ of the transitions between bands is already over 1 at 0.3 eV, the lowest energy that is looked at, so no onset is given. A clear window, in which it stays under 1 just above the plasmon, is looked for only where the plasmon lies under 5 eV.", "At 633 nm, depending on the polarisation, it reflects 62% across c and 68% along c, a contrast of 6 points.", "The absorption of a small sphere of it in water has no strong, clear peak between 0.5 and 5 eV, but rises to 54 μm² per μm³ by 5 eV. The sphere's plasmon needs ε₁ near −3.5 and a small ε₂.", "From 1.58 eV to 1.67 eV, ε₁ is negative for one polarisation and positive for another, and that is the widest of several such stretches. But to count as hyperbolic it has to be larger in size than ε₂ in both, and no such range is 0.05 eV wide. Within that stretch it comes nearest at 1.62 eV, where ε is −1.7 + 39i across c and 1.8 + 47i along c."]}, "run_times": {"this_property": ["r²SCAN single point with independent-particle optics (6 atoms, 1,024 k-points, 60 empty bands, k·p interpolation between the k-points, spin-polarised): 25 min on 4 vCPUs (AMD EPYC)."]}}